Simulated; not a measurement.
{"formula": "K2ErSbTe4", "space_group": "P2/m", "property": "relaxed structure and formation energy", "method": {"name": "r²SCAN+rVV10", "program": "our DFT code"}, "notes": ["A learned potential took the relaxation's first steps, and DFT finished it. No distortion of lower symmetry was looked for, except any that an order of spins or orbitals brings, so the crystal may be unstable against one.", "The values with spin–orbit coupling rest on a further run, with no atom moved. All the others leave it out. In our tests on six compounds, our DFT code and VASP differed by 0.01 eV per atom on average in the coupling's effect on the formation energy.", "The hull is built from a list of measured and predicted phases of these elements, in the same method. Most of those were relaxed by a learned potential and then loosely by DFT, which in a few left the potential's cell as it was.", "A label such as K1 counts that element's sites, in the structure's order.", "The formation energy is relative to bcc K, hcp Er (taken without spin, though weak 5d moments would lower that metal by about 20 meV per atom in r²SCAN with 4f frozen), rhombohedral Sb and trigonal Te.", "Our list of phases has no other structure of this formula, so none was compared.", "Er is calculated as trivalent, with its 4f electrons held in the core, so their moment and levels are left out. Its PAW file is pslibrary's, regenerated with an added f projector that was set by agreement with VASP.", "Holding 4f in the core leaves false steps in formation energy from one lanthanide to the next. The energy above the hull mostly cancels these steps. A frozen 4f shell overstates the lanthanides' contraction. In our r²SCAN tests against measured cells, insulators' volumes were typically 2% too large with Pr or Nd and 1 to 2% too small with Dy to Tm, against 0.5% too large with Y, La or Lu.", "The gap in r²SCAN+rVV10 is typically 20 to 30% too narrow, by our tests.", "With spin–orbit coupling a gap in r²SCAN+rVV10 is usually too narrow, so it needn't be nearer the real one than the gap without.", "Its values with spin–orbit coupling are our DFT code's without it, plus the changes that VASP finds in r²SCAN, since our DFT code can't add it with our PAW files that hold 4f electrons in the core."], "structure": {"cell": {"a": 7.744, "b": 4.432, "c": 8.483, "beta": 107.4}, "sites": [["K", "1a", 0, 0, 0], ["K", "1e", 0.5, 0.5, 0], ["Er", "1f", 0, 0.5, 0.5], ["Sb", "1g", 0.5, 0, 0.5], ["Te", "2m", 0.2348, 0, 0.7081], ["Te", "2n", 0.2615, 0.5, 0.2913]], "relaxed_in": "r²SCAN+rVV10", "before_relaxation": {"source": "a calculated one from the Alexandria database", "space_group": "P2/m", "cell": {"a": 7.829, "b": 4.49, "c": 8.621, "beta": 107.37}, "sites": [["K", "1a", 0, 0, 0], ["K", "1e", 0.5, 0.5, 0], ["Er", "1f", 0, 0.5, 0.5], ["Sb", "1g", 0.5, 0, 0.5], ["Te", "2m", 0.2339, 0, 0.705], ["Te", "2n", 0.2624, 0.5, 0.2947]]}}, "values": {"formation_energy_eV_per_atom": -1.123, "energy_above_hull_meV_per_atom": 2, "band_gap_eV": 1.5, "gap_is_direct": false, "least_direct_gap_eV": 1.53, "density_g_per_cm3": 5.24, "volume_Å3_per_atom": 34.73, "magnetic_order_without_4f_moments": "none", "formation_energy_with_spin_orbit_eV_per_atom": -1.109, "band_gap_with_spin_orbit_eV": 1.36, "least_direct_gap_with_spin_orbit_eV": 1.36, "dimensions_of_bonding": 3, "is_polar": false, "nearest_neighbours_Å": {"Er–Te": 3.06, "Sb–Te": 3.08, "K–Te": 3.48}, "neighbours": {"K1": "6 Te at 3.48 Å [KTe₆ octahedron, angles 79 to 101°]", "K2": "6 Te at 3.50 Å [KTe₆ octahedron, angles 79 to 101°]", "Er": "6 Te (2 at 3.06 and 4 at 3.07 Å) [ErTe₆ octahedron]", "Sb": "6 Te at 3.08 Å [SbTe₆ octahedron, angles 87 to 93°]", "Te1": "2 Er at 3.07 Å, 1 Sb at 3.08 Å and 3 K (1 at 3.48 and 2 at 3.50 Å)", "Te2": "1 Er at 3.06 Å, 2 Sb at 3.08 Å and 3 K (2 at 3.48 and 1 at 3.50 Å)"}, "lowest_mixture_of_other_formulas": [{"formula": "KErTe2", "space_group": "R-3m", "share_of_atoms": 0.5, "formation_energy_eV_per_atom": -1.638, "structure_is_from": "the Materials Project"}, {"formula": "KSbTe2", "space_group": "R-3m", "share_of_atoms": 0.5, "formation_energy_eV_per_atom": -0.611, "structure_is_by_analogy": true}], "energy_above_that_mixture_meV_per_atom": 2}, "notes_on_the_results": {"notes": ["Through its 6 Te, Er shares edges with 2 Er and 4 Sb. Through its 6 Te, Sb shares edges with 4 Er and 2 Sb. That count leaves out K.", "No moments survive from a start with parallel spins.", "The band gap is indirect, from the zone-boundary point k = (0, 0.5, 0) to the zone-boundary point k = (0.5, 0, 0). The least direct gap lies at the zone-boundary point k = (0.5, 0, 0). Here k is in the reciprocal axes of the conventional cell.", "In VASP's r²SCAN, the gap with spin–orbit coupling is 1.37 eV, against 1.52 eV without it. Its band edges weren't searched for again with spin–orbit coupling, so its gap with that may be too wide."], "on_the_method": {"known_error": "On compounds with a large volume per atom in our tests, it missed measured formation enthalpies by 0.06 eV per atom and volumes by 1.7% on average. Its competing phases and elements may have used any of our builds. Put on one zero, their energies agreed within 0.13 meV per atom in nine of ten, but about one magnetic run in fifty ended in another state."}}, "run_times": {"relaxation_and_ground_state": ["The learned potential PET-OMat, first guess at the structure, which DFT may not use (8 atoms): 5 s on 4 vCPUs (AMD EPYC).", "Our DFT code, r²SCAN+rVV10 single point, 2 runs (8 atoms): 17 s (32 k-points, spin-polarised) and 18 s (140 k-points) on 4 vCPUs (Intel Xeon).", "Our DFT code, r²SCAN+rVV10 relaxation (8 atoms, 32 k-points, 6 steps): 20 s on 4 vCPUs (Intel Xeon).", "Our DFT code, r²SCAN+rVV10 single point with band energies (8 atoms, 32 k-points, bands at 97 k-points): 10 s on 16 vCPUs (Intel Xeon).", "Our DFT code, r²SCAN+rVV10 single point with band energies, 2 runs (8 atoms, 32 k-points): 18 s (bands at 8 k-points) and 33 s (bands at 42 k-points) on 4 vCPUs (Intel Xeon)."]}}